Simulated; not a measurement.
{"formula": "Ba3SrPtBi2", "space_group": "Immm", "property": "refractive index and optical absorption", "method": {"name": "r²SCAN with spin–orbit coupling, by independent particles, with the shift that would give HSE06's gap without the coupling, and without excitons, local fields or phonons", "program": "dft", "known_error": "In our tests it missed 15 measured gaps of compounds of Tl, Pb or Bi by 0.4 eV on average, mostly too low, and eight refractive indices were 4% too high."}, "notes": ["Each transition is smeared by 0.1 eV, which limits how well an onset is placed.", "The onsets share the error of HSE06's gap. In our tests on nine compounds of Pd, Pt or Ir without moments, none an oxide, fluoride or chloride, HSE06 missed the measured gap by 0.3 eV on average, either way.", "The remaining notes are on the crystal's structure and ground state.", "The ground state's two gaps alone don't show whether spin–orbit coupling has inverted the bands.", "Without spin–orbit coupling, the gap in r²SCAN+rVV10 of a compound of Pb, Bi or Po can be far wider than the real one, as it is in PbTe and Bi₂Te₃.", "With spin–orbit coupling a gap in r²SCAN+rVV10 is usually too narrow, unless the bands are inverted, so it needn't be nearer the real one than the gap without."], "structure": {"cell": {"a": 5.636, "b": 5.694, "c": 18.309}, "sites": [["Ba", "2a", 0, 0, 0], ["Ba", "4j", 0.5, 0, 0.3232], ["Sr", "2c", 0.5, 0.5, 0], ["Pt", "2d", 0.5, 0, 0.5], ["Bi", "4j", 0.5, 0, 0.1319]], "relaxed_in": "r²SCAN+rVV10", "starting_structure": "a calculated one from the Alexandria database"}, "values": {"refractive_index_at_long_wavelengths": 3.76, "electronic_permittivity": 14.2, "refractive_index_at_589_nm": 3.14, "refractive_index_at_589_nm_by_polarisation": {"along a": 3.34, "along b": 3.3, "along c": 2.78}, "birefringence_at_long_wavelengths": 0.438, "birefringence_at_589_nm": 0.559, "abbe_number": null, "onset_of_direct_absorption_at_1_per_μm_eV": 0.75, "onset_above_band_gap_eV": 0.49, "onset_of_direct_absorption_at_10_per_μm_eV": 1.09, "direct_absorption_at_589_nm_per_μm": 42, "efficiency_of_an_ideal_solar_cell_0.5_μm_thick_by_direct_absorption_percent": 2.7}, "ground_state": {"method": "r²SCAN+rVV10", "program": "dft", "energy_above_hull_meV_per_atom": 103, "magnetic_order": "none"}, "notes_on_the_results": {"notes": ["Every transition is moved up by 0.19 eV, which without the coupling would make the least direct gap 1.07 eV, as in HSE06. The coupling narrows r²SCAN's least direct gap by 0.33 eV, to 0.56 eV, which the shift makes 0.75 eV. It narrows r²SCAN's band gap by 0.51 eV, and the same change turns the 0.77 eV in HSE06 into 0.26 eV.", "All polarisations reach 1 per μm together, at 0.75 eV.", "Up to 8 eV, the mean ε₂, smoothed by 0.1 eV, has peaks of 14 at 1.7 eV and 11 at 3.0 eV.", "Light of 589 nm lies above the direct gap, so the index there is the real part of a complex one, which we haven't tested and which can change fast with the wavelength. The mean index doesn't rise from 656 nm to 486, where it is 3.51 and 2.62, so it has no Abbe number.", "Sunlight (AM1.5G) offers 69.0 mA/cm² above the band gap of 0.26 eV, of which a film 500 nm thick on a mirror, with no reflection at its front, absorbs 57.1 by direct transitions. With only the radiative loss of a perfect absorber with that gap, a film's efficiency would be 2.7%.", "Without the coupling, by the same functional and shift, absorption would reach 1 per μm at 1.07 eV, which is 0.30 eV above its band gap of 0.77 eV; the spread between polarisations would be 0.14 eV; at 589 nm the absorption would be 37 per μm and the index 3.67; a film's efficiency would be 19.7%."]}, "run_times": {"this_property": ["r²SCAN single point, 2 runs (7 atoms): 9 s (32 k-points) and 19 s (147 k-points) on 4 vCPUs (Intel Xeon).", "r²SCAN single point with band energies, 3 runs (7 atoms, 72 k-points): from 16 s (bands at 47 k-points) to 28 s (bands at 95 k-points) on 4 vCPUs (Intel Xeon), summing to 62 s.", "HSE06 single point with band energies (7 atoms, 64 k-points, bands at 5 k-points): 34 s on 16 vCPUs (Intel Xeon).", "r²SCAN+SOC single point with band energies (7 atoms, 64 k-points, with a search for the band edges over many further k-points): 23 s on 16 vCPUs (Intel Xeon).", "r²SCAN+SOC ground state and band symmetries (7 atoms, 6×6×6 k-mesh): 93 s on 16 vCPUs (Intel Xeon).", "r²SCAN+SOC single point with independent-particle optics (7 atoms, 128 k-points, 3,456-point k-mesh for the optics, 238 bands): 6.8 min on 16 vCPUs (AMD EPYC).", "r²SCAN single point with independent-particle optics (7 atoms, 128 k-points, 3,456-point k-mesh for the optics, 119 bands): 55 s on 16 vCPUs (AMD EPYC).", "r²SCAN single point with independent-particle optics (7 atoms, 144 k-points, 119 bands, k·p interpolation between the k-points): 71 s on 4 vCPUs (Intel Xeon).", "Together these used 2.9 vCPU-hours."]}}